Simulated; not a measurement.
{"formula": "WO3", "space_group": "P2_1/c", "property": "point defect", "of": {"defect": "interstitial Ru"}, "method": {"name": "r²SCAN supercell at one k-point, searched from several starting structures in PBEsol, corrected for its size, and set against HSE06's band edges, with the energies of the states that are stable or nearly so from a larger supercell of 160 atoms", "program": "VASP 6.6.1, with our DFT code for the band edges and the permittivity, and pydefect 0.10.1 for the correction", "known_error": "Twenty-nine levels of Ti to Cu, nearly all in tetrahedral semiconductors, were 0.2 eV from measured ones on average, but both in gaps of over 3.5 eV were 0.8 too high; formation energies were 0.5 eV off for Schottky and Frenkel pairs, nearly all in halides, and a like calculation of neutral oxygen vacancies was 0.8 eV off; those tests had no larger supercell and no 4d or 5d guest."}, "notes": ["Charges from +4 to 0 were calculated, in a supercell of 64 atoms whose images lie 10.4 Å apart. There, at one mean-value k-point, away from Γ, VASP relaxed 27 defect structures with PBEsol, and then, with r²SCAN, the best at each charge that the defect held. A relaxation stops, often at its first step in the second functional, once it is predicted to gain under 4 meV more in the first or 8 meV in the second, and that gain is counted. One that runs out of steps may have up to 50 meV left. The size correction (after Kumagai and Oba) uses a static permittivity of 10 to 60 by axis.", "The remaining notes are on the crystal's structure and ground state.", "The gap in r²SCAN is typically 20 to 30% too narrow, by our tests."], "caution": "Some of these results are doubtful; see the notes after them.", "structure": {"cell": {"a": 5.285, "b": 5.193, "c": 7.742, "beta": 91.37}, "sites": [["W", "4e", 0.2458, 0.2351, 0.2139], ["O", "4e", 0.0395, 0.5372, 0.2827], ["O", "4e", 0.2482, 0.1849, 0.4941], ["O", "4e", 0.4687, 0.5315, 0.7173]], "relaxed_in": "r²SCAN", "starting_structure": "a calculated one from the Materials Project"}, "values": {"host_band_gap_eV": 3.09, "stable_charges": [4, 3, 2, 1, 0], "further_charges_may_be_stable": true, "transition_levels": [{"charges": "+4/+3", "above_valence_band_eV": 1.98, "below_conduction_band_eV": 1.11}, {"charges": "+3/+2", "above_valence_band_eV": 2.44, "below_conduction_band_eV": 0.65}, {"charges": "+2/+1", "above_valence_band_eV": 3.02, "below_conduction_band_eV": 0.06, "kind": "shallow donor"}, {"charges": "+1/0", "above_valence_band_eV": 3.07, "below_conduction_band_eV": 0.02, "kind": "shallow donor"}], "formation_energy_with_fermi_level_at_valence_band_top_eV": {"+4": -7.78, "+3": -5.79, "+2": -3.36, "+1": -0.34, "0": 2.73}, "formation_energy_with_fermi_level_in_mid_gap_eV": null, "growth_for_these_energies": {"favours_the_defect": "most", "chemical_potentials_from_elements_at_0_K_eV": {"Ru": 0.0}, "in_equilibrium_with": ["elemental Ru"]}, "unpaired_electrons": {"+4": 2, "+3": 1, "+2": 0}, "capture_of_a_carrier": {"charge_before": 3, "captures": "hole", "zero_phonon_line_eV": 1.98, "relaxation_energy_eV": 0.82, "mean_phonon_energy_meV": 70, "huang_rhys_factor": 11.8, "classical_barrier_to_nonradiative_capture_eV": 0.41, "emission_peak_if_radiative_eV": 1.16, "emission_width_at_300_K_eV": 0.6}}, "ground_state": {"method": "r²SCAN", "program": "our DFT code", "energy_above_hull_meV_per_atom": 0, "magnetic_order": "none"}, "notes_on_the_results": {"notes": ["Aligned by the mean electrostatic potential, HSE06's valence-band top lies 0.68 eV below r²SCAN's, and its conduction-band bottom 0.28 eV above r²SCAN's, whose gap is 2.12 eV with the supercell's settings. These values leave out spin–orbit coupling, which narrows the ground state's gap by 0.02 eV. Unless it is said below, a deep level stays put while those edges move, so its depth changes by that edge's shift.", "With r²SCAN, VASP also relaxed the states that are stable or nearly so in a larger supercell, of 160 atoms whose images lie 13.9 Å apart, and corrected them likewise. That changed their energies by +0.12 eV at +4, +0.07 eV at +3 and +0.01 eV at +2. The results include those changes, while the structures, the relaxation that follows a capture and any other state's energy are the first cell's. Counting from the valence-band top, the first cell alone gave (+4/+3) at 2.04 eV; (+3/+2) at 2.49 eV; (+2/+1) shallow, about 0.064 eV from the conduction-band bottom by a hydrogen-like model; (+1/0) shallow, about 0.016 eV from the conduction-band bottom by a hydrogen-like model. A still larger cell might move the formation energy by up to as much again, either way.", "The level (+2/+1) is shallow: no deeper state of its electron was found by a search that began in PBEsol, and a hydrogen-like model with a calculated band mass of 0.94 free-electron masses binds it by roughly 0.064 eV. The level (+1/0) is shallow: no deeper state of its electron was found by a search that began in PBEsol, and a hydrogen-like model with a calculated band mass of 0.94 free-electron masses binds it by roughly 0.016 eV.", "At a charge of +2, it has 6 O at 2.05 to 2.20 Å. At a charge of +3, with one unpaired electron and 82% of the atoms' spin on one Ru, it has 6 O at 1.99 to 2.21 Å. At a charge of +4, with two unpaired electrons and 79% of the atoms' spin on one Ru, it has 6 O at 1.96 to 2.16 Å.", "At a charge of +3 the defect can capture a hole from the valence-band top, which frees 1.98 eV. The atoms then move, by 2.1 amu^½ Å in mass-weighted distance, and give 0.82 eV to phonons, so the emission peaks at 1.16 eV. Of that relaxation, 0.44 eV is the correction for the cell's size, mostly for the ions' polarisation beyond it. The motion and its forces are only those within the cell. By the forces that set off that motion, the phonons' mean energy is 70 meV, and so the Huang–Rhys factor is 12. That makes the band 0.57 eV wide at half its height in the cold, and 0.60 eV at 300 K. The two states' parabolas cross 0.41 eV up, which is the classical barrier to capture without light. Any error in HSE06's gap passes into these energies. Stiff modes rule the phonons' mean energy, so the Huang–Rhys factor is a lower bound. This isn't the light of a transition within Ru's own d or f shells, which wasn't calculated. The hole is taken from its band's edge, though by this method it first traps itself in this crystal, by 0.39 eV, which would lower the zero-phonon line by as much. In our tests in GaN, this method's emission peaks were 0.15 to 0.9 eV too low.", "Where Ru has a partly filled d or f shell, its levels are less sure, since r²SCAN misplaces such a shell. No run was made at a negative charge, since the search stops where PBEsol shows no level of the defect's own for more electrons, so such a state isn't ruled out.", "These numbers aren't settled, and are only for information. In mid-gap the formation energy came out at −1.60 eV.", "With the Fermi level less than 1.94 eV above the valence-band top its energy is below zero, so it would form until it had pushed the Fermi level back.", "No charge more positive than +4 was calculated, though it may reach one, so a level may be missing, and the formation energy too high. Each charge's spin was chosen at a k-point that splits degenerate levels, and in PBEsol unless another came close there, so a higher one may be the true one. Only its likeliest places were calculated, so a lower one may have been missed. Only the nearest neighbours are listed, so longer bonds may be left out. In such a compound of W, HSE06's gap may be too wide as well as too narrow, and the levels' depths err with it. The edges' error also passes into the formation energies of charged states, and of those with a shallow or localised carrier.", "The functionals r²SCAN and HSE06 agree that this defect can turn positive (a donor level), and that it is stable at a charge of +4, +3, +2, +1 and 0. A level counts here however deep it is, and needn't dope the crystal. Further charges may be stable in each. The defect has no settled list of charges in DD-RSH-CAM. Of the levels that can be compared, (+4/+3) differs most: r²SCAN, HSE06 and DD-RSH-CAM put it 64%, 61% and 61% of the way up their gaps, and differ by 3% of the gap. Levels that aren't settled in HSE06 or DD-RSH-CAM are left out of this comparison, and the functionals may differ more on those. These results aren't independent: each hybrid starts from r²SCAN's structures and spins and tries no other charge, and r²SCAN takes HSE06's band edges."]}, "run_times": {"this_property": ["Our DFT code, r²SCAN single point (16 atoms, 48 k-points): 5 s on 4 vCPUs (AMD EPYC).", "Our DFT code, HSE06 single point with band energies (16 atoms, 48 k-points, bands at 4 k-points): 72 s on 16 vCPUs (Intel Xeon).", "Our DFT code, r²SCAN single point with band energies (16 atoms, 96 k-points, bands at 4 k-points): 7 s on 4 vCPUs (AMD EPYC).", "Our DFT code, r²SCAN DFPT Γ-point phonons, permittivity and Born charges with their ground state (16 atoms, 72 k-points, further k-points of its own for the field's response): 84 s on 16 vCPUs (Intel Xeon).", "pydefect, finite-size charge corrections, 34 runs: 1 to 4 s each on 4 vCPUs, summing to 73 s.", "Its runs, timed or not, include those on the perfect crystal, and any on an element, but not those behind its hull of competing phases."]}}